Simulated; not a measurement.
{"formula": "C12H8O2S", "space_group": "P2_1", "property": "band gap", "method": {"name": "HSE06, without phonons or spin–orbit coupling, but for the values that name the coupling", "program": "dft", "known_error": "In our tests on crystals of molecules or rare-gas atoms, HSE06's gap was 2 to 4.6 eV narrower than our G₀W₀'s and 3.8 narrower than one measured band gap, though 0.3 above one edge of absorption."}, "values": {"band_gap_eV": 4.03, "gap_type": "direct", "valence_top_at": "Γ", "conduction_bottom_at": "Γ", "least_direct_gap_eV": 4.03, "band_gap_with_spin_orbit_eV": 4.03}, "structure": {"cell": {"a": 6.054, "b": 7.053, "c": 11.191, "beta": 91.05}, "sites": [["C", "2a", 0.0499, 0, 0.2009], ["C", "2a", 0.0764, 0.1322, 0.4752], ["C", "2a", 0.1272, 0.6877, 0.1337], ["C", "2a", 0.0833, 0.1971, 0.2476], ["C", "2a", 0.0873, 0.1726, 0.9145], ["C", "2a", 0.162, 0.4851, 0.8471], ["C", "2a", 0.1703, 0.2164, 0.3724], ["C", "2a", 0.1982, 0.8515, 0.1921], ["C", "2a", 0.1975, 0.1682, 0.5768], ["C", "2a", 0.2351, 0.3224, 0.906], ["C", "2a", 0.2738, 0.6672, 0.8302], ["C", "2a", 0.3609, 0.3144, 0.3987], ["H", "2a", 0.0745, 0.5499, 0.5262], ["H", "2a", 0.1652, 0.1219, 0.6668], ["H", "2a", 0.1387, 0.0429, 0.9588], ["H", "2a", 0.2415, 0.5704, 0.1241], ["H", "2a", 0.1926, 0.2734, 0.1877], ["H", "2a", 0.3647, 0.8638, 0.228], ["H", "2a", 0.3989, 0.314, 0.9464], ["H", "2a", 0.4671, 0.3876, 0.3376], ["O", "2a", 0.1357, 0.7838, 0.7676], ["O", "2a", 0.455, 0.7191, 0.8641], ["S", "2a", 0.4259, 0.3036, 0.5475]], "relaxed_in": "r²SCAN+rVV10", "starting_structure": "a measured one from the Crystallography Open Database"}, "ground_state": {"method": "r²SCAN+rVV10", "program": "dft", "energy_above_hull_meV_per_atom": 215, "band_gap_eV": 3.27, "magnetic_order": "none"}, "notes_on_the_results": {"notes": ["Spin–orbit coupling doesn't change the gap in r²SCAN on this structure, and so is taken not to change HSE06's.", "The remaining notes are on the crystal's structure and ground state.", "Its volume ends 6% smaller than in the measured structure from which it began. The calculation leaves out thermal and zero-point expansion."]}, "run_times": {"this_property": ["HSE06 single point with band energies (46 atoms, 12 k-points, bands at 6 k-points): 23 s on 16 vCPUs (AMD EPYC).", "r²SCAN single point, 2 runs (46 atoms): 7 s (24 k-points) and 25 s (80 k-points) on 16 vCPUs.", "r²SCAN single point with band energies, 2 runs (46 atoms, 24 k-points): 12 s (bands at 20 k-points) and 21 s (bands at 75 k-points) on 16 vCPUs (AMD EPYC).", "r²SCAN+SOC single point with band energies (46 atoms, 24 k-points, with a search for the band edges over many further k-points): 56 s on 16 vCPUs (AMD EPYC).", "Together these used 38 vCPU-minutes.", "Of these, the runs added for a study of the band edges with spin–orbit coupling (methods run: r²SCAN, r²SCAN+SOC) used 32 vCPU-minutes.", "A calculation may also rest on runs that weren't added for it."]}}